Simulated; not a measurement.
{"formula": "CsGaHP3O10", "space_group": "C2", "property": "infrared spectrum", "method": {"name": "r²SCAN, from the harmonic vibrations at Γ and the Born charges", "program": "dft", "known_error": "In our tests of r²SCAN on 200 measured infrared and Raman lines of 41 crystals, half of the frequencies were within 1.6% and nine in ten within 7%, soft ones worst, but no intensity was compared with a measurement."}, "notes": ["By symmetry, the optical modes are 21A + 24B, seen in both Raman and infrared spectra.", "Only a few kinds of bond are examined in naming a mode's motion, so it may also stretch others.", "The lines are at their harmonic, transverse frequencies, and a negative one is imaginary. Stability away from Γ wasn't calculated. Intensities are areas, averaged over directions and for a mole of the formula as it's written. A relative one has the largest as 100. Brackets give the direction of the field that is absorbed. Only the main shares of the kinetic energy are given.", "The remaining notes are on the crystal's structure and ground state.", "The gap in r²SCAN is typically 20 to 30% too narrow, by our tests."], "caution": "Some of these results are doubtful; see the notes after them.", "values": {"infrared_active_lines": 45, "strongest_line_cm-1": null, "as_calculated_for_the_unstable_structure": {"strongest_line_cm-1": null, "its_intensity_km_per_mol": null, "total_intensity_km_per_mol": 16674, "highest_polar_longitudinal_frequency_cm-1": 1379, "lines": [{"frequency_cm-1": -387, "symmetry": "B (⊥ b)", "relative_intensity": 100, "raman_active": true, "kinetic_energy": "H 56%, P 29%", "motion": "stretches O–H antisymmetrically"}, {"frequency_cm-1": 34, "symmetry": "B (⊥ b)", "relative_intensity": 0, "raman_active": true, "kinetic_energy": "Cs 70%"}, {"frequency_cm-1": 66, "symmetry": "B (⊥ b)", "relative_intensity": 0, "raman_active": true, "kinetic_energy": "Cs 66%, O 18%"}, {"frequency_cm-1": 82, "symmetry": "A (∥ b)", "relative_intensity": 0, "raman_active": true, "kinetic_energy": "Cs 71%"}, {"frequency_cm-1": 85, "symmetry": "B (⊥ b)", "relative_intensity": 0, "raman_active": true, "kinetic_energy": "O 88%"}, {"frequency_cm-1": 117, "symmetry": "B (⊥ b)", "relative_intensity": 0, "raman_active": true, "kinetic_energy": "O 80%"}, {"frequency_cm-1": 142, "symmetry": "A (∥ b)", "relative_intensity": 0, "raman_active": true, "kinetic_energy": "O 76%"}, {"frequency_cm-1": 177, "symmetry": "B (⊥ b)", "relative_intensity": 0, "raman_active": true, "kinetic_energy": "O 81%"}, {"frequency_cm-1": 181, "symmetry": "A (∥ b)", "relative_intensity": 0, "raman_active": true, "kinetic_energy": "O 73%, P 24%"}, {"frequency_cm-1": 185, "symmetry": "B (⊥ b)", "relative_intensity": 2, "raman_active": true, "kinetic_energy": "O 44%, Ga 38%, P 18%"}, {"frequency_cm-1": 208, "symmetry": "A (∥ b)", "relative_intensity": 0, "raman_active": true, "kinetic_energy": "O 88%"}, {"frequency_cm-1": 216, "symmetry": "B (⊥ b)", "relative_intensity": 5, "raman_active": true, "kinetic_energy": "Ga 51%, O 42%"}, {"frequency_cm-1": 216, "symmetry": "A (∥ b)", "relative_intensity": 2, "raman_active": true, "kinetic_energy": "O 48%, Ga 33%, P 19%"}, {"frequency_cm-1": 295, "symmetry": "B (⊥ b)", "relative_intensity": 0, "raman_active": true, "kinetic_energy": "O 80%"}, {"frequency_cm-1": 299, "symmetry": "A (∥ b)", "relative_intensity": 0, "raman_active": true, "kinetic_energy": "O 83%"}, {"frequency_cm-1": 301, "symmetry": "B (⊥ b)", "relative_intensity": 5, "raman_active": true, "kinetic_energy": "O 88%"}, {"frequency_cm-1": 321, "symmetry": "A (∥ b)", "relative_intensity": 1, "raman_active": true, "kinetic_energy": "O 92%"}, {"frequency_cm-1": 356, "symmetry": "B (⊥ b)", "relative_intensity": 0, "raman_active": true, "kinetic_energy": "O 81%"}, {"frequency_cm-1": 374, "symmetry": "A (∥ b)", "relative_intensity": 0, "raman_active": true, "kinetic_energy": "O 92%"}, {"frequency_cm-1": 382, "symmetry": "B (⊥ b)", "relative_intensity": 2, "raman_active": true, "kinetic_energy": "O 80%"}, {"frequency_cm-1": 407, "symmetry": "A (∥ b)", "relative_intensity": 2, "raman_active": true, "kinetic_energy": "O 78%"}, {"frequency_cm-1": 446, "symmetry": "B (⊥ b)", "relative_intensity": 2, "raman_active": true, "kinetic_energy": "O 70%, P 25%"}, {"frequency_cm-1": 468, "symmetry": "A (∥ b)", "relative_intensity": 0, "raman_active": true, "kinetic_energy": "O 74%, P 21%"}, {"frequency_cm-1": 489, "symmetry": "B (⊥ b)", "relative_intensity": 3, "raman_active": true, "kinetic_energy": "O 74%, P 23%"}, {"frequency_cm-1": 511, "symmetry": "A (∥ b)", "relative_intensity": 2, "raman_active": true, "kinetic_energy": "O 84%, P 15%"}, {"frequency_cm-1": 526, "symmetry": "B (⊥ b)", "relative_intensity": 12, "raman_active": true, "kinetic_energy": "O 54%, P 40%"}, {"frequency_cm-1": 538, "symmetry": "A (∥ b)", "relative_intensity": 4, "raman_active": true, "kinetic_energy": "O 71%, P 29%"}, {"frequency_cm-1": 597, "symmetry": "B (⊥ b)", "relative_intensity": 13, "raman_active": true, "kinetic_energy": "O 84%"}, {"frequency_cm-1": 599, "symmetry": "A (∥ b)", "relative_intensity": 0, "raman_active": true, "kinetic_energy": "O 81%, P 17%"}, {"frequency_cm-1": 616, "symmetry": "B (⊥ b)", "relative_intensity": 1, "raman_active": true, "kinetic_energy": "O 74%, P 25%"}, {"frequency_cm-1": 670, "symmetry": "A (∥ b)", "relative_intensity": 1, "raman_active": true, "kinetic_energy": "O 81%, P 19%", "motion": "stretches O–H symmetrically"}, {"frequency_cm-1": 716, "symmetry": "A (∥ b)", "relative_intensity": 0, "raman_active": true, "kinetic_energy": "O 56%, P 43%"}, {"frequency_cm-1": 767, "symmetry": "B (⊥ b)", "relative_intensity": 2, "raman_active": true, "kinetic_energy": "P 52%, O 47%", "motion": "stretches P–O"}, {"frequency_cm-1": 925, "symmetry": "B (⊥ b)", "relative_intensity": 26, "raman_active": true, "kinetic_energy": "O 78%, P 19%", "motion": "stretches P–O"}, {"frequency_cm-1": 970, "symmetry": "A (∥ b)", "relative_intensity": 10, "raman_active": true, "kinetic_energy": "O 77%, P 22%", "motion": "stretches P–O"}, {"frequency_cm-1": 1035, "symmetry": "A (∥ b)", "relative_intensity": 0, "raman_active": true, "kinetic_energy": "O 96%", "motion": "stretches P–O"}, {"frequency_cm-1": 1042, "symmetry": "B (⊥ b)", "relative_intensity": 4, "raman_active": true, "kinetic_energy": "O 82%, P 17%", "motion": "stretches P–O"}, {"frequency_cm-1": 1122, "symmetry": "A (∥ b)", "relative_intensity": 0, "raman_active": true, "kinetic_energy": "O 73%, P 27%", "motion": "stretches P–O"}, {"frequency_cm-1": 1145, "symmetry": "A (∥ b)", "relative_intensity": 26, "raman_active": true, "kinetic_energy": "O 59%, P 40%", "motion": "stretches P–O"}, {"frequency_cm-1": 1169, "symmetry": "B (⊥ b)", "relative_intensity": 27, "raman_active": true, "kinetic_energy": "O 57%, P 41%", "motion": "stretches P–O"}, {"frequency_cm-1": 1204, "symmetry": "B (⊥ b)", "relative_intensity": 20, "raman_active": true, "kinetic_energy": "O 55%, P 44%", "motion": "stretches P–O"}, {"frequency_cm-1": 1230, "symmetry": "A (∥ b)", "relative_intensity": 0, "raman_active": true, "kinetic_energy": "O 65%, P 35%", "motion": "stretches P–O"}, {"frequency_cm-1": 1246, "symmetry": "B (⊥ b)", "relative_intensity": 4, "raman_active": true, "kinetic_energy": "H 80%", "motion": "bends HO₂ groups"}, {"frequency_cm-1": 1294, "symmetry": "B (⊥ b)", "relative_intensity": 12, "raman_active": true, "kinetic_energy": "H 42%, P 30%, O 28%", "motion": "stretches P–O"}, {"frequency_cm-1": 1347, "symmetry": "A (∥ b)", "relative_intensity": 4, "raman_active": true, "kinetic_energy": "H 94%", "motion": "bends HO₂ groups"}]}}, "structure": {"cell": {"a": 9.066, "b": 8.756, "c": 6.23, "beta": 111.88}, "sites": [["Cs", "2a", 0, 0, 0], ["Ga", "2b", 0, 0.6645, 0.5], ["H", "2b", 0, 0.2541, 0.5], ["P", "2a", 0, 0.5678, 0], ["P", "4c", 0.1819, 0.3831, 0.3946], ["O", "4c", 0.0517, 0.6603, 0.8383], ["O", "4c", 0.0596, 0.2568, 0.3579], ["O", "4c", 0.1431, 0.4581, 0.1384], ["O", "4c", 0.1494, 0.8297, 0.534], ["O", "4c", 0.1658, 0.5103, 0.5495]], "relaxed_in": "r²SCAN", "starting_structure": "a measured one from the Crystallography Open Database"}, "ground_state": {"method": "r²SCAN", "program": "dft", "energy_above_hull_meV_per_atom": 0, "magnetic_order": "none"}, "notes_on_the_results": {"notes": ["The mode at 387i cm⁻¹ would give the strongest line if its frequency were real. No line or strength counts as a value, since the structure is unstable.", "The Born charges, as means over directions and each element's atoms, are 1.34 for Cs, 3.53 for Ga, 1.04 for H, 3.42 for P and −1.62 for O. A line's dipole needn't follow from the mean Born charges, since their principal values run from 0.21 to 2.62 for H, from 2.74 to 4.25 for P and from −3.07 to −0.81 for O.", "An imaginary frequency means that in r²SCAN the crystal would distort along that vibration. Moving the atoms along the vibration at 387i cm⁻¹ would lower the space group to P1.", "A proton lies in a short hydrogen bond, which harmonic vibrations describe poorly."]}, "run_times": {"this_property": ["r²SCAN DFPT Γ-point phonons, permittivity and Born charges with their ground state (16 atoms, 45 k-points, further k-points of its own for the field's response): 38 s on 16 vCPUs (AMD EPYC)."]}}